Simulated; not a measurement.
{"step": "Ta(NH2)(HF)F2* → Ta(NH2)F2* + HF*", "face": "ε-TaN(10-11)", "about": "Part of a network of reactions for the thermal atomic layer deposition of TaN on itself. The slab was cut from the crystal at rev-vdW-DF2's lattice (a = 5.210, c = 2.913 Å), and is 9.2 Å thick, with its lowest 58% of atoms held and N outermost. In rev-vdW-DF2 it had the lowest surface energy of 12 endings with the film's own formula, of 4 low-index faces that aren't polar, each in its smallest cell. In rev-vdW-DF2's tests of this slab with Cl, CO and an adatom, a finer k-mesh than the energies' moved an energy of adsorption by up to 0.02 eV (0.7%), a wider cell (where the site was the same) by 0.006 eV (0.3%), and more held layers by 0.03 eV (1.1%), where the percentages are of those energies' mean size. Vibrations are taken on a rigid slab, so by the reduced mass the stretch of a bond to one of its N, other than H's, can be a quarter or more too low. The film is taken to be this form of the crystal, though it may grow in another, or be amorphous.", "method": "Plane-wave PAW DFT in our DFT code. rev-vdW-DF2 made the structures and vibrations, from starts that learned potentials proposed, and r²SCAN+rVV10, optB88-vdW and RPBE are single points on those structures. optB88-vdW is close kin to rev-vdW-DF2, so their agreement shows little, and RPBE has no dispersion, so it binds large fragments too weakly. A star marks what is adsorbed. Each fragment is alone in its cell on a clean face, where a film that grows is crowded and rough. Energies are electronic, with no zero-point energy unless they say so. The slab is Ta48N48, with its lowest 56 atoms held, in a cell of 1.12 nm² by 25 Å, with a dipole correction. Its k-mesh is 2×2 shifted for structures and 3×3 shifted for energies, which are extrapolated from a Gaussian smearing of 0.2 eV. Each energy had a search for lower electronic states. rev-vdW-DF2's also tested for a magnet, and the other methods have spin only where it found one. Wavenumbers are with the slab held still, so by the reduced mass the stretch of a bond to one of its atoms is too low, by up to about half where that atom is much the lighter. Reactants and products are each at their lowest found, and apart, from runs that aren't among those timed here. Atoms count as bonded within 1.22 times the sum of their covalent radii plus 0.1 Å, and hollows of different stacking aren't told apart.", "search": "The learned potential PET-MAD began 18 scans and 40 guesses with the bonds half made, and refined the lowest, which it also tried at 24 other places. Another learned potential climbed from 32 copies of the lowest tops. DFT tried 4 of the lowest paths, and a lower one may exist. Moves between sites and conformers are taken to be faster than the step. One calculator jumped between all these structures, which is the likely cause of any warning on its trajectory's energy.", "known_errors": ["Against 15 barriers of small molecules on Ru, Rh, Ir and NiAl, derived from measurements (three are those of functionals that match molecular beams, one of them RPBE), the mean absolute error was 0.41 eV (46% of the mean size) in rev-vdW-DF2, 0.50 (55%) in r²SCAN+rVV10, 0.35 (39%) in optB88-vdW and 0.16 (18%) in RPBE. On average rev-vdW-DF2 put the 7 from the gas 0.56 eV (77%) too low, the 5 splittings on the surface 0.29 eV (31%) too low and the 3 recombinations 0.28 eV (22%) too high. In rev-vdW-DF2, 29 differences between them of over 0.2 eV (0.87 on average) were 58% off, and 86% had the right sign. So rev-vdW-DF2 missed our pass mark (0.2 eV and 25%, with differences under 50% off and 85% right in sign). RPBE met it. Trends between faces are barely tested. No measured case had a halogen, a precursor or a large ligand, or was on Mo or a silicide.", "In all 26 whole reactions that were checked against tabulated enthalpies (of metal halides, carbonyls and RuO₄), all four methods put the way from the gaseous precursor to the film too far uphill, by a mean 1.6 to 1.9 eV a molecule (47% to 57% of the mean size). Their spread doesn't show this error, and how it's shared among the steps is unknown.", "A random 162 steps were searched again on PET-MAD alone, about three times as hard and from another seed. In rev-vdW-DF2 its top was over 0.1 eV lower (about 14% of a typical barrier) in 24, and that much higher in 11. Only 10 of the lower ones were converged saddles that lead to the products, and those were at most 0.5 eV lower.", "As a test of the program alone, VASP made r²SCAN+rVV10 single points on the same structures for 1099 steps of smaller fragments without spin. Its barriers differed from our DFT code's by a mean 0.004 eV (0.6% of their mean size), and by at most 0.03."], "outcome": "The top is a saddle that was converged on DFT's forces, with a negative curvature along its mode. DFT relaxations from its two sides gave the structures before and after it. Those could stop at 0.05 eV/Å, so either may be a shelf and no true minimum.", "top_above_the_reactants_eV": {"r²SCAN+rVV10": 0.18, "optB88-vdW": 0.1, "RPBE": -0.01}, "rates": {"about": "By transition-state theory, at kT/h over the highest in free energy of the top and the two sides, with no tunnelling, diffusion or count of equivalent paths. Where two fragments meet, a constant is per site, and is to be multiplied by both coverages. The adsorbate's atoms vibrate harmonically on a rigid slab, with imaginary modes and those under 50 cm⁻¹ raised to that, which understates the entropy of what is loosely bound.", "°C": [200, 300, 400], "forward": {"rev-vdW-DF2_zero_point_change_to_the_top_eV": 0.01, "rev-vdW-DF2_prefactor_over_the_top_at_300_°C_per_s": "1.9e+13", "log10_rate_constant_per_s": {"rev-vdW-DF2": [11.9, 12.2, 12.4], "r²SCAN+rVV10": [11.2, 11.6, 11.9], "optB88-vdW": [12.0, 12.3, 12.5], "RPBE": [13.0, 13.1, 13.1], "range": [1.8, 1.5, 1.2], "range_without_RPBE": [0.8, 0.7, 0.6]}}}, "in_rev-vdW-DF2": {"apart": {"Ta(NH2)(HF)F2*": "Ta to 2 N and 4 Ta; F to 1 Ta; N to 2 Ta", "Ta(NH2)F2*": "Ta to 2 N and 4 Ta; F to 1 Ta; N to 1 Ta"}, "along_the_path": {"before": {"parting_Ta1–F2_Å": 2.32, "bonded": "Ta to 2 N and 4 Ta; F to 1 Ta; N to 2 Ta"}, "top": {"eV_against_the_top_on_the_structures_mesh": 0.0, "parting_Ta1–F2_Å": 3.15, "bonded": "Ta to 2 N and 4 Ta; F to 1 Ta; N to 2 Ta"}, "after": {"eV_against_the_top_on_the_structures_mesh": -0.3, "parting_Ta1–F2_Å": 4.72, "bonded": "Ta to 2 N and 4 Ta; F to 1 Ta (×2); N to 2 Ta"}}, "at_the_top": {"bonds_to_the_slab_Å": {"Ta1–N(s)": [1.98, 2.11], "Ta1–Ta(s)": [2.86, 3.0, 3.04, 3.62], "F5–Ta(s)": [2.12], "N6–Ta(s)": [2.33, 2.37]}, "own_bonds_Å": {"F2–H3": 0.97, "Ta1–F4": 1.91, "Ta1–F5": 2.07, "Ta1–N6": 2.34, "N6–H7": 1.03, "N6–H8": 1.04}, "bader_charge_e": -0.06, "bader_charges_e": {"Ta1": 2.07, "F2": -0.75, "H3": 0.6, "F4": -0.67, "F5": -0.73, "N6": -1.34, "H7": 0.38, "H8": 0.39}, "work_function_eV": {"clean": 4.28, "with_it": 4.7}, "d_band_centre_of_the_bonded_atoms_when_clean_eV": 0.92, "largest_move_of_a_slab_atom_Å": 0.17, "wavenumbers_cm-1": "55i 57 79 101 105 128 150 171 185 243 308 344 359 435 455 517 552 608 757 829 1440 3092 3218 3374", "structure_Å": "Ta1 0.00 0.00 1.09; F2 1.51 -2.62 1.95; H3 2.08 -2.28 1.24; F4 -0.36 -0.11 2.96; F5 1.96 0.50 1.55; N6 -1.91 1.33 0.83; H7 -2.60 0.89 1.45; H8 -1.46 2.11 1.34; Ta(s) -1.63 0.33 -1.25; Ta(s) 0.35 3.01 -0.90; Ta(s) 0.40 -2.30 -0.85; N(s) 0.42 0.97 -0.74; Ta(s) 2.55 0.27 -0.47; N(s) -1.17 -1.30 0.17; Ta(s) -2.87 3.01 -0.54"}}, "notes": ["HF* has no energy, as it relaxed to F* + H*."], "run_times": ["a search for a fragment's poses with the learned potential PET-MAD (104 atoms): 948 s on 16 vCPUs (AMD EPYC).", "a search for a step's saddles with the learned potential PET-MAD (104 atoms): 772 s on 16 vCPUs (AMD EPYC).", "rev-vdW-DF2 search for a saddle and its ends in our DFT code, with the learned potential PET-MAD choosing the steps, 2 runs (104 atoms): 1,114 to 1,908 s each on 16 vCPUs (AMD EPYC).", "rev-vdW-DF2 relaxation of a slab in our DFT code (96 atoms): 72 s on 16 vCPUs (AMD EPYC).", "rev-vdW-DF2 single point on a slab in our DFT code, with a search for lower electronic states, 3 runs (96 to 104 atoms): 51 to 1,028 s each on 16 vCPUs (Intel Xeon).", "r²SCAN+rVV10 single point on a slab in our DFT code, with a search for lower electronic states, 2 runs (96 to 104 atoms): 316 to 514 s each on 16 vCPUs (AMD EPYC, Intel Xeon).", "optB88-vdW single point on a slab in our DFT code, with a search for lower electronic states, 2 runs (96 to 104 atoms): 75 to 78 s each on 16 vCPUs (AMD EPYC).", "RPBE single point on a slab in our DFT code, with a search for lower electronic states, 2 runs (96 to 104 atoms): 153 to 262 s each on 16 vCPUs (Intel Xeon).", "searches for saddles and their ends with a learned potential, and not DFT (104 atoms): 33 s on one shared H100.", "rev-vdW-DF2 force constants of an adsorbate by finite differences in our DFT code, 2 runs (104 atoms): 645 to 1,108 s each on 16 vCPUs (AMD EPYC, Intel Xeon)."]}